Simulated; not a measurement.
{"formula": "Cu2ZnSiS4", "space_group": "Pmn2_1", "property": "an insulator's quasiparticle gap, as photoemission measures it", "method": {"name": "G₀W₀, starting from the crystal as relaxed in r²SCAN", "program": "dft", "settings": {"start": "r²SCAN"}, "as_run": ["G₀W₀ from r²SCAN, by the DFT code, on the structure that r²SCAN relaxed in the DFT code, with the screening's full dependence on frequency and without spin–orbit coupling or phonons."], "by_quantity": ["band gap, least direct gap: G₀W₀ from r²SCAN"], "in_general": "One step of many-body perturbation theory corrects a starting functional's band edges for screened exchange and correlation. Excitons, phonons and spin–orbit coupling, which usually lower absorption edges, are left out. Started from r²SCAN it averaged 0.1 eV above 24 simple solids' measured gaps, and started from HSE06 0.3, scattering by 0.2. Those tests extrapolated the basis, where this calculation takes the DFT code's correction for it, and their errors needn't hold where compact d or f levels form a band edge. The DFT code calculates the quasiparticle levels. Our own scripts extrapolate them in k-points, apply the DFT code's correction for the incomplete basis, interpolate the corrections onto the crystal's denser bands, and for heavy atoms may estimate spin–orbit coupling from its effect in r²SCAN."}, "notes": ["G₀W₀ from r²SCAN, by the DFT code, on the structure that r²SCAN relaxed in the DFT code, with the screening's full dependence on frequency and without spin–orbit coupling or phonons."], "caution": "Some of these results are doubtful; see the notes after them.", "values": {"band_gap_by_G₀W₀_from_r²SCAN_in_eV": 2.76, "least_direct_gap_by_G₀W₀_from_r²SCAN_in_eV": 2.76, "excess_of_the_least_direct_gap_over_the_band_gap_by_G₀W₀_from_r²SCAN_in_eV": 0}, "structure": {"cell": {"a": 7.311, "b": 6.41, "c": 6.116}, "sites": [["Cu", "4b", 0.248, 0.1717, 0], ["Zn", "2a", 0, 0.3483, 0.4908], ["Si", "2a", 0, 0.6702, 0.9897], ["S", "2a", 0, 0.3553, 0.8738], ["S", "2a", 0, 0.6804, 0.3405], ["S", "4b", 0.2371, 0.8341, 0.8712]], "relaxed_in": "r²SCAN", "starting_structure": "a measured one from the Crystallography Open Database"}, "notes_on_the_results": {"notes": ["Band gap by G₀W₀: 2.76 eV, direct, at Γ.", "In r²SCAN, G₀W₀'s two edge states lie 1.79 eV apart. With bare exact exchange in place of r²SCAN's exchange and correlation they would lie 11.2 eV apart, so screening takes back 8.4 eV. The quasiparticles' weights Z are 0.73 at the top and 0.79 at the bottom.", "Convergence: 16 k-points, with the screening and the empty bands cut off at 100 eV, give an unconverged 2.30 eV between the final edge states. Extrapolating the mesh, from 8 and 16 points, changes that by +0.03 eV. The DFT code's own correction for the incomplete basis, taken from two further runs on that finer mesh, one without it and one with it and with the program's own choice of bands and screening cutoff, changes those states' separation by +0.44 eV. The numerical error is about ±0.25 eV, mostly from the basis. That error's share from the basis isn't measured for this crystal, but is taken as 40% of the correction, and at least 0.25 eV.", "The compact d levels of Cu and Zn converge very slowly with the basis in GW, so where they form a band edge, the gap rests on the DFT code's correction for that basis, and may be off by a few tenths of an eV. But its accuracy isn't established for Zn, where the error may be larger. Spin–orbit coupling changes r²SCAN's gap by under 0.02 eV."], "on_the_method": {"caveats": ["The compact d levels of Cu and Zn converge very slowly with the basis in GW, so where they form a band edge, the gap rests on the DFT code's correction for that basis, and may be off by a few tenths of an eV. But its accuracy isn't established for Zn, where the error may be larger.", "The numerical error is about ±0.25 eV, mostly from the basis. That error's share from the basis isn't measured for this crystal, but is taken as 40% of the correction, and at least 0.25 eV."], "uncertainty_of_the_calculation": {"band gap": "0.25 eV"}}}, "run_times": {"this_calculation": ["G₀W₀@r²SCAN quasiparticle energies with their ground state, 2 runs (16 atoms, 729 bands, 100 eV screening cutoff): 48 s (8 k-points) and 1.9 min (16 k-points) on 4 vCPUs (AMD EPYC).", "G₀W₀@r²SCAN quasiparticle energies without the basis correction, with their ground state (16 atoms, 16 k-points, 729 bands, 100 eV screening cutoff): 81 s on 4 vCPUs (Intel Xeon).", "G₀W₀@r²SCAN quasiparticle energies with the basis correction, with their ground state (16 atoms, 16 k-points, 454 bands, 101 eV screening cutoff): 62 s on 4 vCPUs (Intel Xeon).", "r²SCAN single point with band energies (16 atoms, 36 k-points, bands at 2 k-points): 15 s on 4 vCPUs (AMD EPYC).", "r²SCAN+SOC single point with band energies (16 atoms, 36 k-points, with a search for the band edges over many further k-points): 55 s on 16 vCPUs (Intel Xeon).", "Together these used 36 vCPU-minutes."]}}